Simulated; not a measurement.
{"what": "The passage of one Ca atom through monolayer 1T-PtSe₂ with one Pt vacancy.", "series": ["Metals through monolayer 1T-PtSe₂ with one Pt vacancy (the metal changes)", "Ca through openings in monolayer 1T-PtSe₂ (the opening changes)", "Ca through sheets with one metal vacancy (the sheet changes)"], "method": "Plane-wave PAW DFT in our DFT code, with a smooth cutoff about 570 eV, Gaussian smearing of 0.01 eV, a dipole correction and a search for lower electronic states at each minimum and top. Structures, and every value that names no other method, are from r²SCAN+rVV10 on Γ alone, at its own lattice constant. The values of HSE06+rVV10, rev-vdW-DF2, RPBE are single points at those structures, and not their own minima or saddles. HSE06's rVV10 has our DFT code's own fitted damping. RPBE has no dispersion. Each value under energies includes the change that r²SCAN+rVV10 gave on a Γ-centred 3×3 k-mesh. The periodic cell is neutral, with one guest, and the sheet free-standing, with no substrate, metal film or field. Energies are static, with no zero-point or thermal terms, and with collinear spin and no spin–orbit coupling.", "search": "The learned potential PET-MAD-S 1.6 proposed the structures: it dropped the atom on up to ten spots of each face (or of one, where they're alike) and put it at 16 random places in the sheet, all within 2.7 Å of the defect's middle, and relaxed 5 ways through, of which 1 had its minima relaxed in DFT. The minima and tops given here were then relaxed in r²SCAN+rVV10, with every atom free and the cell fixed, the tops by a climbing elastic band. The atom was also dropped into the widest channel in r²SCAN+rVV10 itself. The path is the lowest over all those hops, which may be joined through copies by symmetry. Hops that looked far lower than the highest weren't climbed. No path was tried on which the atom stays behind in place of one of the sheet's, so a lower route may exist. In the empty opening one Se has moved into the Pt site. If no minimum had that Se back and the guest on that site, one was started so.", "lab_check": "The barriers are unchecked, as we found no measured one for a metal's passage through a known opening. Against related measurements, mostly on supported sheets or bulk crystals, r²SCAN+rVV10 missed two of our marks. Taking a top under the free atom's energy plus 0.3 eV as passable, it gave 4 of 5 reported outcomes (3 of them inferred with DFT's help), but not the only one that was blocked, Au at bilayer silica. For K on graphene it gave a binding 46% (0.46 eV) stronger, and a height just over 7% lower, than those on graphite, against marks of 25% and 7%. It met our marks on 6 bond lengths in graphene's holes (1.2% off on average; 4 are EXAFS fits of N-doped carbon powders) and on adatoms' sites and magnetism (5 of 6 right, but not Co's site).", "known_errors": "The search can miss a lower path or minimum. A second one, with other random starts and twice the effort, moved 5 of 58 random cases' barriers by over 0.1 eV: one down by 0.4 eV (53%), and four up by 8 to 14%. Another learned potential led DFT to a barrier over 0.1 eV lower in 2 of 27 (by 4 to 5%), and to such a deeper minimum in 1 of 28 (by 7% of its binding). Cells about twice as large moved 10 barriers by 0.05 eV on average (1.5% of their mean, but 45% of the smallest), and their binding energies by up to 7%, though the cases that depend most on the k-mesh weren't among them. In 4 cases VASP, on the same structures, differed by up to 0.02 eV in the barrier (at most 8%) and up to 0.13 eV in the binding energy (29% of that one).", "definitions": "A minimum counts if the guest has pulled none of the sheet's atoms from its place and lies within 3.5 Å of the defect's axis, or else only where no other was found. A landing is the lowest such one that an atom dropped from that side relaxed into, which can lie within the sheet, or at which the proposed paths stopped at over 1.8 Å from the middle on that side, if the way from there has the same top. A barrier is the path's top over that landing, so it leaves out the energy to get away again afterwards. The binding energy is the free atom's and the empty sheet's, less that of the deepest minimum that counts, which needn't lie on the path. A height is over the sheet's middle plane, as that lies about the atom. The solid metal is fcc Ca. Here the atoms also count as in their places if all are within 1 Å of their sites in the perfect lattice, though moves and changed bonds count from the rebuilt empty opening.", "doubts": ["Some of these results are doubtful; see the notes after them."], "empty_sheet": {"cell": "Se32Pt15", "unstrained_lattice_constant_A": 3.684, "faces_are_alike": false, "widest_straight_channel_radius_to_the_nuclei_A": 1.81, "cell_moment_muB": {"r²SCAN+rVV10": 0.0, "HSE06+rVV10": 0.0, "rev-vdW-DF2": 0.0, "RPBE": 0.0}, "highest_filled_and_lowest_empty_level_from_the_upper_vacuum_eV": {"r²SCAN+rVV10": [-5.44, -4.6], "HSE06+rVV10": [-5.63, -4.49]}, "about": "This is the lowest form that was found from starts near the plain cut. One whose atoms have hopped to other sites could be lower.", "largest_move_as_the_opening_relaxed_A": 2.25, "rebuilt": "Its lowest form that was found, which is used here, has moved one Se from a height of -1.3 to -0.2 Å."}, "free_atom_moment_muB": {"r²SCAN+rVV10": 0.0, "HSE06+rVV10": 0.0, "rev-vdW-DF2": 0.0, "RPBE": 0.0}, "outcome": "In r²SCAN+rVV10 the opening holds the atom 4.0 eV more tightly than the perfect sheet does, so getting away costs more than passing.", "energies": {"barrier_from_above_eV": {"r²SCAN+rVV10": 1.65, "HSE06+rVV10": 1.75, "rev-vdW-DF2": 1.62, "RPBE": 1.75}, "barrier_from_below_eV": {"r²SCAN+rVV10": 1.42, "HSE06+rVV10": 1.57, "rev-vdW-DF2": 1.46, "RPBE": 1.41}, "binding_energy_eV": {"r²SCAN+rVV10": 6.94, "HSE06+rVV10": 6.57, "rev-vdW-DF2": 6.08, "RPBE": 5.5}, "top_over_the_free_atom_eV": {"r²SCAN+rVV10": -3.77, "HSE06+rVV10": -3.42, "rev-vdW-DF2": -3.14, "RPBE": -2.7}, "top_over_the_deepest_minimum_eV": {"r²SCAN+rVV10": 3.17, "HSE06+rVV10": 3.15, "rev-vdW-DF2": 2.94, "RPBE": 2.8}, "deepest_minimum_over_the_solid_metal_eV": {"r²SCAN+rVV10": -4.7}, "top_over_the_solid_metal_eV": {"r²SCAN+rVV10": -1.54}, "deepest_minimum_over_an_adatom_on_the_perfect_sheet_eV": {"r²SCAN+rVV10": -4.04, "HSE06+rVV10": -3.87, "rev-vdW-DF2": -3.65, "RPBE": -3.6}, "top_over_an_adatom_on_the_perfect_sheet_eV": {"r²SCAN+rVV10": -0.87, "HSE06+rVV10": -0.73, "rev-vdW-DF2": -0.71, "RPBE": -0.8}}, "agreement": {"barrier_from_above": "The 4 functionals span 0.13 eV (8% of r²SCAN+rVV10's value), and agree on the sign.", "binding_energy": "The 4 functionals span 1.44 eV (21% of r²SCAN+rVV10's value), and agree on the sign.", "top_over_the_free_atom": "The 4 functionals span 1.07 eV (28% of r²SCAN+rVV10's value), and agree on the sign."}, "rates": {"about": "log₁₀ of the passages a second of an atom at the upper landing, by Arrhenius's law with an assumed, and not calculated, attempt frequency of 10¹³ per second. It leaves out getting away on the far side, and the atom's leaving by easier ways.", "at_100_C": {"r²SCAN+rVV10": -9.3, "HSE06+rVV10": -10.6, "rev-vdW-DF2": -8.9, "RPBE": -10.6, "spread_in_decades": 1.8}, "at_400_C": {"r²SCAN+rVV10": 0.6, "HSE06+rVV10": -0.1, "rev-vdW-DF2": 0.9, "RPBE": -0.1, "spread_in_decades": 1.0}}, "landing_from_above": {"height_A": 0.15, "nearest_neighbours_A": {"Se": [2.78, 2.78, 2.89, 2.92]}, "guest_hirshfeld_moment_muB": 0.0, "guest_bader_charge_e": 1.46, "sheet_bonds_opened": ["Se–Se from 2.60 to 5.08 Å", "Se–Se from 2.61 to 4.23 Å", "Se–Se from 2.60 to 5.08 Å"], "largest_move_of_a_sheet_atom_A": 2.45, "cell_moment_muB": {"r²SCAN+rVV10": 0.0, "HSE06+rVV10": 0.0, "rev-vdW-DF2": 0.0, "RPBE": 0.0}, "highest_filled_and_lowest_empty_level_from_the_upper_vacuum_eV": {"r²SCAN+rVV10": [-5.5, -4.99], "HSE06+rVV10": [-5.77, -4.87]}}, "landing_from_below": {"height_A": -0.95, "nearest_neighbours_A": {"Se": [2.8, 2.88, 2.88], "Pt": [3.16, 3.17]}, "guest_hirshfeld_moment_muB": 0.0, "guest_bader_charge_e": 1.49, "sheet_bonds_opened": ["Se–Se from 2.68 to 3.94 Å", "Se–Se from 2.68 to 3.93 Å"], "largest_move_of_a_sheet_atom_A": 1.88, "cell_moment_muB": {"r²SCAN+rVV10": 0.0, "HSE06+rVV10": 0.0, "rev-vdW-DF2": 0.0, "RPBE": 0.0}, "highest_filled_and_lowest_empty_level_from_the_upper_vacuum_eV": {"r²SCAN+rVV10": [-5.35, -4.91], "HSE06+rVV10": [-5.62, -4.78]}}, "deepest_minimum": {"height_A": -0.0, "nearest_neighbours_A": {"Se": [2.87, 2.87, 2.87, 2.87, 2.87, 2.87]}, "guest_hirshfeld_moment_muB": 0.06, "guest_bader_charge_e": 1.44, "sheet_bonds_opened": ["Se–Se from 2.60 to 3.90 Å", "Se–Se from 2.61 to 5.74 Å", "Se–Se from 2.68 to 4.22 Å", "Se–Se from 2.68 to 4.22 Å", "Se–Se from 2.60 to 3.90 Å"], "sheet_bonds_made": ["Pt–Se from 3.55 to 2.51 Å", "Pt–Se from 3.55 to 2.51 Å"], "largest_move_of_a_sheet_atom_A": 2.62, "cell_moment_muB": {"r²SCAN+rVV10": 2.0, "HSE06+rVV10": 2.0, "rev-vdW-DF2": 2.0, "RPBE": 2.0}, "highest_filled_and_lowest_empty_level_from_the_upper_vacuum_eV": {"r²SCAN+rVV10": [-5.67, -5.34], "HSE06+rVV10": [-5.97, -5.35]}}, "top_of_the_path": {"height_A": -1.97, "nearest_neighbours_A": {"Pt": [2.8, 2.8], "Se": [2.94, 3.01, 3.01]}, "guest_hirshfeld_moment_muB": 0.0, "guest_bader_charge_e": 1.47, "sheet_bonds_opened": ["Se–Se from 2.60 to 3.88 Å", "Se–Se from 2.61 to 4.00 Å", "Se–Se from 2.60 to 3.88 Å"], "largest_move_of_a_sheet_atom_A": 1.64, "cell_moment_muB": {"r²SCAN+rVV10": 0.0, "HSE06+rVV10": 0.0, "rev-vdW-DF2": 0.0, "RPBE": 0.0}, "highest_filled_and_lowest_empty_level_from_the_upper_vacuum_eV": {"r²SCAN+rVV10": [-5.43, -4.96], "HSE06+rVV10": [-5.76, -4.86]}, "energy_of_bending_the_sheet_alone_eV": 1.48}, "path": {"about": "From above to below, in r²SCAN+rVV10, without the finer mesh. Energies count from the landing from above, and the images' include the smearing's entropy.", "steps": [{"minimum_eV": 0.0, "height_A": 0.15, "nearest_neighbours_A": {"Se": [2.78, 2.78, 2.89, 2.92]}}, {"hop": "climbed", "top_eV": 1.64, "images_height_A": [0.15, -0.36, -0.8, -1.25, -1.75, -1.97, -1.95, -1.94, -1.87], "images_eV": [0.0, 0.25, 0.87, 1.38, 1.58, 1.64, 1.42, 1.1, 1.02], "images_cell_moment_muB": [0.0, 0.0, 0.0, 0.0, 0.0, 0.0, 0.0, 0.0, 0.0]}, {"minimum_eV": 1.02, "height_A": -1.87, "nearest_neighbours_A": {"Pt": [2.72, 2.79], "Se": [2.96]}}, {"hop": "climbed", "top_eV": 1.1, "images_height_A": [-1.87, -1.84, -1.87, -1.84, -1.34, -0.96], "images_eV": [1.02, 1.07, 1.11, 0.99, 0.56, 0.33], "images_cell_moment_muB": [0.0, 0.0, 0.0, 0.0, 0.0, 0.0]}, {"minimum_eV": 0.33, "height_A": -0.95, "nearest_neighbours_A": {"Se": [2.8, 2.88, 2.88], "Pt": [3.16, 3.17]}}], "crosses_this_far_from_the_axis_A": 0.5}, "structures": {"about": "Cartesian positions in Å, from r²SCAN+rVV10, of the guest and of 24 of the sheet's atoms about its way.", "cell": [[14.737, 0.0, 0.0], [-7.368, 12.763, 0.0], [0.0, 0.0, 17.0]], "empty": ["Se 1.89 -1.15 1.36", "Se 0.00 -0.21 -0.15", "Pt -1.84 3.14 -0.05", "Se 0.00 2.02 1.21", "Se -1.96 1.08 -1.46", "Pt 1.82 -3.24 0.06", "Se 3.75 -4.32 1.33", "Se 1.82 -5.30 -1.30", "Pt 3.67 -0.04 -0.03", "Se 5.50 -1.11 1.29", "Se 3.62 -2.17 -1.35", "Pt 1.84 3.14 -0.05", "Se 3.67 2.09 1.30", "Se 1.96 1.08 -1.46", "Se -5.50 -1.11 1.29", "Se -3.75 -4.32 1.33", "Pt -3.67 -0.04 -0.03", "Se -1.89 -1.15 1.36", "Se -3.62 -2.17 -1.35", "Se -3.67 2.09 1.30", "Pt 0.00 -6.42 0.01", "Pt -1.82 -3.24 0.06", "Se 0.00 -4.28 1.34", "Se -1.82 -5.30 -1.30"], "landing_from_above": ["Ca 0.00 -0.50 0.22", "Se 2.21 -1.31 1.71", "Se 0.00 0.42 -2.52", "Pt -1.85 3.16 -0.11", "Se 0.00 2.21 1.31", "Se -2.13 1.16 -1.59", "Pt 1.84 -3.29 0.23", "Se 3.82 -4.38 1.44", "Se 1.79 -5.30 -1.21", "Pt 3.64 -0.08 0.04", "Se 5.53 -1.09 1.30", "Se 3.57 -2.23 -1.24", "Pt 1.84 3.16 -0.11", "Se 3.64 2.09 1.30", "Se 2.13 1.16 -1.59", "Se -5.53 -1.09 1.30", "Se -3.82 -4.38 1.44", "Pt -3.64 -0.08 0.04", "Se -2.21 -1.31 1.71", "Se -3.57 -2.22 -1.24", "Se -3.64 2.09 1.30", "Pt 0.00 -6.44 0.10", "Pt -1.84 -3.29 0.23", "Se 0.00 -4.34 1.49", "Se -1.79 -5.30 -1.21"], "landing_from_below": ["Ca -0.01 -0.87 -0.94", "Se 2.21 -1.33 1.53", "Se 0.00 0.04 1.71", "Pt -1.84 3.17 -0.05", "Se 0.00 2.56 1.52", "Se -2.01 1.12 -1.50", "Pt 1.81 -3.28 0.01", "Se 3.80 -4.37 1.29", "Se 1.80 -5.31 -1.38", "Pt 3.69 -0.06 -0.05", "Se 5.55 -1.13 1.24", "Se 3.60 -2.18 -1.39", "Pt 1.84 3.17 -0.05", "Se 3.69 2.08 1.26", "Se 2.01 1.11 -1.49", "Se -5.54 -1.13 1.24", "Se -3.80 -4.37 1.28", "Pt -3.69 -0.06 -0.05", "Se -2.22 -1.34 1.53", "Se -3.60 -2.19 -1.40", "Se -3.69 2.08 1.25", "Pt 0.00 -6.44 -0.06", "Pt -1.81 -3.28 0.01", "Se 0.00 -4.33 1.30", "Se -1.80 -5.32 -1.39"], "deepest_minimum": ["Ca 0.00 0.00 0.00", "Se 2.11 -1.22 1.52", "Se 0.00 -2.43 -1.53", "Pt -1.84 3.19 0.00", "Se 0.00 2.43 1.52", "Se -2.11 1.22 -1.52", "Pt 1.84 -3.19 0.00", "Se 3.68 -4.25 1.34", "Se 1.84 -5.32 -1.34", "Pt 3.69 0.00 0.00", "Se 5.53 -1.06 1.34", "Se 3.69 -2.13 -1.32", "Pt 1.84 3.19 0.00", "Se 3.69 2.13 1.32", "Se 2.11 1.22 -1.52", "Se -5.53 -1.06 1.34", "Se -3.68 -4.25 1.34", "Pt -3.69 0.00 0.00", "Se -2.11 -1.22 1.52", "Se -3.69 -2.13 -1.32", "Se -3.69 2.13 1.32", "Pt 0.00 -6.38 -0.01", "Pt -1.84 -3.19 0.00", "Se 0.00 -4.26 1.32", "Se -1.84 -5.32 -1.34"], "top_of_the_path": ["Ca 0.00 -2.99 -1.86", "Se 1.93 -1.17 1.39", "Se 0.00 -0.06 -1.79", "Pt -1.84 3.13 -0.09", "Se 0.00 2.37 1.39", "Se -2.09 1.14 -1.54", "Pt 1.91 -3.23 0.18", "Se 3.88 -4.43 1.47", "Se 1.81 -5.32 -1.28", "Pt 3.65 -0.05 -0.01", "Se 5.50 -1.10 1.31", "Se 3.64 -2.20 -1.28", "Pt 1.84 3.13 -0.09", "Se 3.65 2.08 1.30", "Se 2.09 1.14 -1.54", "Se -5.50 -1.10 1.31", "Se -3.88 -4.43 1.47", "Pt -3.65 -0.04 -0.01", "Se -1.93 -1.17 1.39", "Se -3.64 -2.20 -1.28", "Se -3.65 2.08 1.30", "Pt 0.00 -6.41 0.07", "Pt -1.91 -3.23 0.18", "Se 0.00 -4.25 1.41", "Se -1.81 -5.32 -1.28"]}, "notes_on_the_results": {"doubts": ["At the landing from above the guest has pulled one of the sheet's atoms from its place, so the opening has changed."]}, "run_times": ["relaxation with r²SCAN+rVV10 in our DFT code (3 atoms): 9 s on 8 vCPUs (AMD EPYC).", "starting structures, relaxed by the learned potential PET-MAD-S 1.6 (47 atoms): 36 s on 4 vCPUs (AMD EPYC).", "r²SCAN+rVV10 relaxations in our DFT code, with searches for lower electronic states, 33 runs (47 to 48 atoms): 65 to 4,549 s each on 16 vCPUs (AMD EPYC, AMD EPYC 9755, Intel Xeon).", "a search for resting places and paths, by the learned potential PET-MAD-S 1.6 (48 atoms): 523 s on 8 vCPUs (Intel Xeon).", "r²SCAN+rVV10 climbing elastic band in our DFT code, with a search for lower electronic states at its top, 2 runs (48 atoms): 1,700 to 1,950 s each on 16 vCPUs (AMD EPYC, AMD EPYC 9755).", "single points in our DFT code, with searches for lower electronic states, by r²SCAN+rVV10, rev-vdW-DF2, RPBE, 6 runs (1 to 48 atoms): 54 to 2,678 s each on 16 vCPUs (AMD EPYC, Intel Xeon).", "HSE06+rVV10 single point in our DFT code, started from r²SCAN+rVV10's, with searches for lower electronic states, 4 runs (48 atoms): 49 to 63 s each on one H100.", "single points in our DFT code, with searches for lower electronic states, by r²SCAN+rVV10 (47 atoms): 336 s on 16 vCPUs (Intel Xeon).", "HSE06+rVV10 single point in our DFT code, started from r²SCAN+rVV10's, with searches for lower electronic states, 2 runs (1 to 47 atoms): 15 to 75 s each on one H200.", "r²SCAN+rVV10 relaxation of the solid metal in our DFT code (1 atoms): 28 s on 8 vCPUs (AMD EPYC)."]}